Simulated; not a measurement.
{"formula": "Y4AgBiS8", "space_group": "R3m", "property": "refractive index and optical absorption", "method": {"name": "r²SCAN+rVV10 by independent particles, moved to HSE06's gap, without excitons, local fields, phonons or spin–orbit coupling", "program": "dft", "known_error": "In our tests on 54 crystals with direct gaps over 1.2 eV, it missed the refractive index measured below the gap by 3% on average, while Abbe numbers were about a quarter too high, and absorption near the edge was often only half the measured."}, "notes": ["The onsets share the error of HSE06's gap. In our tests on 56 compounds of Tl, Pb or Bi, HSE06 without spin–orbit coupling missed the measured gap by 0.5 eV on average, and was usually too wide.", "Coordinates of k are in the reciprocal axes of the conventional cell.", "The remaining notes are on the crystal's structure and ground state.", "r²SCAN+rVV10 puts Cu's and Ag's filled d levels too high, so such a compound's gap is typically 0.6 to 1.1 eV too narrow, and can close.", "With spin–orbit coupling a gap in r²SCAN+rVV10 is usually too narrow, so it needn't be nearer the real one than the gap without."], "caution": "Some of these results are doubtful; see the notes after them.", "structure": {"cell": {"a": 7.982, "c": 19.795}, "sites": [["Ag", "3a", 0, 0, 0], ["Y", "3a", 0, 0, 0.2557], ["Y", "9b", 0.1708, 0.8292, 0.4626], ["Bi", "3a", 0, 0, 0.6383], ["S", "3a", 0, 0, 0.3885], ["S", "3a", 0, 0, 0.871], ["S", "9b", 0.1599, 0.8401, 0.7172], ["S", "9b", 0.1748, 0.8252, 0.2074]], "relaxed_in": "r²SCAN+rVV10", "starting_structure": "a calculated one from the Alexandria database"}, "values": {"refractive_index_at_long_wavelengths": 2.48, "electronic_permittivity": 6.15, "refractive_index_at_589_nm": 2.66, "refractive_index_at_589_nm_by_polarisation": {"across c": 2.65, "along c": 2.68}, "birefringence_at_long_wavelengths": 0.022, "birefringence_at_589_nm": 0.033, "abbe_number": 9.9, "onset_of_direct_absorption_at_1_per_μm_eV": 2.99, "onset_above_band_gap_eV": 0.2, "onset_of_direct_absorption_at_10_per_μm_eV": 3.37, "direct_absorption_at_589_nm_per_μm": 0, "efficiency_of_an_ideal_solar_cell_0.5_μm_thick_by_direct_absorption_percent": 4.5}, "ground_state": {"method": "r²SCAN+rVV10", "program": "dft", "energy_above_hull_meV_per_atom": 63, "magnetic_order": "none"}, "notes_on_the_results": {"notes": ["Every transition is moved up by 0.45 eV, which makes the least direct gap 2.95 eV, as in HSE06. The band gap in HSE06 is 2.79 eV, and without phonons nothing is absorbed between the two.", "The transition across r²SCAN+rVV10's least direct gap, at the zone-boundary point k = (0, 0, 1.5), is allowed: its Kane energy 2|p|²/m is 1.47 eV, as a mean over polarisations (0.00 across c and 4.4 along c).", "The polarisations' onsets lie close together: their spread, from where one reaches 1 per μm to where all do, is 0.08 eV.", "Up to 10 eV, the mean ε₂, smoothed, has a peak of 10 at 4.8 eV.", "Sunlight (AM1.5G) offers 3.2 mA/cm² above the band gap of 2.79 eV, of which a film 500 nm thick on a mirror, with no reflection at its front, absorbs 2.0 by direct transitions. With only the radiative loss of a perfect absorber with that gap, a film's efficiency would be 4.5%.", "Spin–orbit coupling, which is left out, narrows the least direct gap by 0.35 eV, and may move the onsets by as much. The Abbe number would be lower, with the edge so near to blue light. A solar cell's efficiency could be far from this one."]}, "run_times": {"this_property": ["HSE06 single point with band energies (14 atoms, 3×3×3 k-mesh, bands at 5 k-points): 45 s on 16 vCPUs (AMD EPYC).", "r²SCAN+rVV10 single point with independent-particle optics, 2 runs (14 atoms, 4×4×4 k-mesh): 37 s (1 k-point for the optics, 49 empty bands) and 14 min (86 empty bands) on 4 vCPUs (AMD EPYC).", "Together these used 72 vCPU-minutes."]}}